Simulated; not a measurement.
{"formula": "PbNpOsO6", "space_group": "P-31c", "property": "relaxed structure and formation energy", "method": {"name": "r²SCAN+U (U = 1 eV on Np)", "program": "dft", "known_error": "On 18 oxides and halides of Np and Pu in our tests, each left out of the fit of its elements' energies, it missed measured formation enthalpies by 0.04 eV per atom on average, but, partly against estimated enthalpies, it put some halides 0.05 to 0.27 too low."}, "notes": ["A learned potential took the relaxation's first steps, and DFT finished it. No distortion of lower symmetry was looked for, except any that an order of spins or orbitals brings, so the crystal may be unstable against one.", "The values with spin–orbit coupling rest on a further run, with no atom moved and the spins started along c. All the others leave it out. Without spin–orbit coupling, the formation energy of a compound of Pb or Bi is probably too low.", "The hull is built from a list of measured and predicted phases of these elements, in the same method. Most of those were relaxed by a learned potential and then loosely by DFT, which in a few left the potential's cell as it was.", "The energies of the metals with a U, and of O₂, F₂ and Cl₂, each have a shift that is fitted to measured formation enthalpies.", "The formation energy is relative to fcc Pb, Np's fitted energy, hcp Os and O₂'s fitted energy.", "Our list of phases has no other structure of this formula, so none was compared.", "The moments on neptunium are the spins alone, without the orbital moment, which opposes the spin and is usually as large or larger. The real moments on neptunium, and their order, may be quite different, or they may vanish.", "Neptunium has no stable isotope, so this crystal is radioactive.", "Its gap is called direct or indirect in the zone of the magnetic cell, which is twice as large as the crystal's primitive cell and folds its bands.", "The formation energy isn't corrected for spin–orbit coupling.", "With spin–orbit coupling a gap in r²SCAN+U is usually too narrow, so it needn't be nearer the real one than the gap without.", "The magnetic orders were compared without spin–orbit coupling, which is strong on Os, and can change which is lowest.", "r²SCAN+U can choose the wrong magnetic order, or give one to a crystal that really has none."], "caution": "Some of these results are doubtful; see the notes after them.", "structure": {"cell": {"a": 5.503, "c": 10.52}, "sites": [["Pb", "2b", 0, 0, 0], ["Np", "2c", "1/3", "2/3", 0.25], ["Os", "2d", "2/3", "1/3", 0.25], ["O", "12i", 0.0263, 0.3801, 0.6468]], "relaxed_in": "r²SCAN+U (U = 1 eV on Np)", "before_relaxation": {"source": "a calculated one from the Alexandria database", "space_group": "P-31c", "cell": {"a": 5.411, "c": 11.034}, "sites": [["Pb", "2b", 0, 0, 0], ["Np", "2c", "1/3", "2/3", 0.25], ["Os", "2d", "2/3", "1/3", 0.25], ["O", "12i", 0.0161, 0.3717, 0.6483]]}}, "values": {"formation_energy_eV_per_atom": -1.981, "energy_above_hull_meV_per_atom": 104, "band_gap_eV": 1.1, "gap_is_direct": false, "least_direct_gap_eV": 1.12, "density_g_per_cm3": 8.79, "volume_Å3_per_atom": 15.33, "magnetic_order": "antiferromagnetic", "kind_of_order_is_decided_in_this_method": true, "net_moment_μB_per_formula_unit": 0.0, "band_gap_with_spin_orbit_eV": 0.92, "dimensions_of_bonding": 3, "is_polar": false, "nearest_neighbours_Å": {"Os–O": 1.96, "Np–O": 2.16, "Pb–O": 2.55}, "neighbours": {"Pb": "6 O at 2.55 Å [PbO₆ octahedron, angles 87 to 93°]", "Np": "6 O at 2.16 Å [NpO₆ octahedron, angles 75 to 97°]", "Os": "6 O at 1.96 Å [OsO₆ octahedron, angles 84 to 92°]", "O": "1 Os at 1.96 Å, 1 Np at 2.16 Å and 1 Pb at 2.55 Å"}, "shortest_distances_of_other_pairs_Å": {"Np–Os": 3.18}, "lowest_mixture_of_other_formulas": [{"formula": "PbOsO4", "space_group": "P2_1/c", "share_of_atoms": 0.667, "formation_energy_eV_per_atom": -1.296, "structure_is_by_analogy": true}, {"formula": "NpO2", "space_group": "Fm-3m", "share_of_atoms": 0.333, "formation_energy_eV_per_atom": -3.662, "structure_is_from": "the Materials Project"}], "energy_above_that_mixture_meV_per_atom": 104}, "notes_on_the_results": {"notes": ["Through its 6 O, Pb shares corners with 6 Np and 6 Os. Through its 6 O, Np shares edges with 3 Os, and corners with 6 Pb. Through its 6 O, Os shares edges with 3 Np, and corners with 6 Pb.", "An order of the f orbitals strains the crystal by up to 0.7% and shifts atoms by up to 0.04 Å, which is averaged out in the structure that is given. Before that averaging, Np has 6 O (2 at 2.11, 2 at 2.17 and 2 at 2.20 Å); Os has 6 O (2 at 1.94, 2 at 1.96 and 2 at 1.99 Å).", "Occupations of the f shells' natural orbitals, out of 1 for each spin, with U = 1 eV on Np: Np, majority 1.00, 0.98, 0.40, 0.26, 0.17, 0.12, 0.08 and minority 0.20, 0.17, 0.14, 0.08, 0.06, 0.05, 0.01. These 5f orbitals are found without spin–orbit coupling, which would mix them, so the real states are combinations of them.", "The electrons with a U may settle in several states, and this is the lowest that a search found in this cell. The orbitals with a U have less symmetry than the starting structure, and the atoms were free to follow.", "Spin–orbit coupling changes the gap by at most a third, and on average narrows the direct gaps by under a third of the least one, so the bands are taken not to be inverted by it. Its band edges weren't searched for again with spin–orbit coupling, so its gap with that may be too wide.", "The crystal has moments on Os, which has no U, and in our tests on such compounds the gap in r²SCAN+U was typically a third of HSE06's."]}, "run_times": {"relaxation_and_ground_state": ["The learned potential PET-OMat, first guess at the structure, which DFT may not use (18 atoms): 13 s on 4 vCPUs (AMD EPYC).", "r²SCAN+U single point, 31 runs (18 atoms): from 35 s to 12 min (both of those: 48 k-points, spin-polarised) on 4 vCPUs (Intel Xeon), summing to 74 min.", "r²SCAN+U single point, 49 runs: from 21 s (18 atoms, 48 k-points, spin-polarised, light settings) to 14 min (36 atoms, 96 k-points, spin-polarised) on 16 vCPUs, summing to 2.2 h.", "r²SCAN+U single point, 2 runs (36 atoms, spin-polarised): 8.7 min (96 k-points) and 14 min (84 k-points) on 32 vCPUs (Intel Xeon).", "r²SCAN+U search for the lowest filling of the orbitals, 8 runs (spin-polarised, light settings): from 3.0 min to 9.3 min (both of those: 18 atoms, 12 k-points) on 4 vCPUs (Intel Xeon), summing to 46 min.", "r²SCAN+U relaxation, 20 runs (spin-polarised): from 71 s (18 atoms, 75 k-points, 5 steps) to 40 min (18 atoms, 96 k-points, 31 steps) on 16 vCPUs, summing to 4.5 h.", "r²SCAN+U relaxation, 5 runs (36 atoms, spin-polarised): from 13 min (45 k-points, 9 steps) to 79 min (45 k-points, 14 steps) on 32 vCPUs (Intel Xeon), summing to 4.5 h.", "r²SCAN+U relaxation, with its SCF unconverged, 5 runs (36 atoms, spin-polarised): from 2.9 min (40 k-points) to 16 min (84 k-points) on 16 vCPUs (Intel Xeon), summing to 47 min.", "r²SCAN+U single point, with its SCF unconverged (36 atoms, 84 k-points, spin-polarised): 14 min on 16 vCPUs (Intel Xeon).", "r²SCAN+U single point with band energies, 4 runs (36 atoms, spin-polarised): from 45 s (12 k-points, bands at 14 k-points) to 3.3 min (96 k-points, bands at 33 k-points) on 16 vCPUs, summing to 8.1 min.", "r²SCAN+U+SOC single point with band energies (36 atoms, 12 k-points, bands at 14 k-points): 13 min on 16 vCPUs (Intel Xeon).", "Together these used 293 vCPU-hours."]}}